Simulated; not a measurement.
{"formula": "Ca2YIn", "space_group": "P4mm", "property": "Bader charges", "method": {"name": "r²SCAN, with Bader's analysis of the density", "program": "our DFT code", "known_error": "In our tests on over 100 crystals, our DFT code's and VASP's mean charges of an element differed by 0.01 e in the median, and by about 0.3 e at most, in perchlorates, where our DFT code's match a calculation with all the electrons."}, "notes": ["Sites are numbered by element in the order of the structure's list, and are given only where an element's atoms differ by 0.05 e or more.", "A Bader charge is not an oxidation state: in a salt it's usually smaller, and in an alloy it also counts how the atoms share the space.", "Our own script averages the atoms' charges, and gives any maximum of the density on a bond between two like atoms of a non-metal or metalloid to those atoms.", "Electrons between the atoms, as in an electride, count as an atom's unless the density has a maximum there."], "caution": "The crystal's structure or ground state is in some doubt; see the notes after the results.", "structure": {"cell": {"a": 3.734, "c": 9.735}, "sites": [["Ca", "1a", 0, 0, 0], ["Ca", "1b", 0.5, 0.5, 0.3143], ["Y", "1a", 0, 0, 0.5996], ["In", "1b", 0.5, 0.5, 0.7916]], "relaxed_in": "r²SCAN", "starting_structure": "a calculated one from the Alexandria database"}, "values": {"mean_charges_e": {"Ca": 1.09, "Y": -0.05, "In": -2.13}, "charges_of_unlike_sites_e": {"Ca1": 1.15, "Ca2": 1.02}, "mean_basin_volumes_Å3": {"Ca": 21.3, "Y": 43.1, "In": 50.0}}, "ground_state": {"method": "r²SCAN", "program": "our DFT code", "energy_above_hull_meV_per_atom": 105, "magnetic_order": "ferromagnetic", "kind_of_order_is_decided_in_this_method": false}, "notes_on_the_results": {"notes": ["The remaining notes are on the crystal's structure and ground state.", "The magnetic order is undecided, since an order that lay near or below parallel spins in rougher runs has no final run on this structure. DFT often gives a metal weak moments that the real one lacks, so this one's may not be real."]}, "run_times": {"this_property": ["Our DFT code, r²SCAN single point with Bader charges (8 atoms, 800 k-points, spin-polarised): 2.9 min on 16 vCPUs (Intel Xeon)."]}}